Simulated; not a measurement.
{"reaction": "TiCpH(OMe)2 → TiCp(OMe) + MeOH", "what": "Reductive elimination of H–OMe from (cyclopentadienyl)hydridodimethoxotitanium, in the gas", "ligands": {"Cp": "cyclopentadienyl", "OMe": "methoxo"}, "about": "Each species is calculated as one uncharged molecule in vacuum, in its lowest form found, whatever its form in a real solid, liquid or vapour. Molecules are chosen to fill series, and some have never been made.", "method": {"program": "The DFT code, in Gaussian basis sets, with all electrons and scalar relativity (X2C).", "structures": "Shapes, conformers and spins were searched with the learned potential OrbMol-v2. The lowest few of each spin were then relaxed in PBE0-D3(BJ), which also gave the harmonic vibrations. That used x2c-TZVPPall on C and H, and the energies' basis on other atoms.", "energies": "Single points on those structures, each with a search for lower electronic states, in x2c-TZVPPall (quadruple zeta from K on) with added diffuse functions, and with no counterpoise correction. Open shells are unrestricted, and so is a singlet where that lowers it. Each species has the spin that is lowest in ωB97M-V, which is the main method. ωB97M(2) is a double hybrid. Its second-order term can fail badly for a partly filled d shell, above all in the first row.", "CCSD(T)": "On restricted Hartree–Fock orbitals, in x2c-TZVPPall, plus MP2's change on going to x2c-QZVPPall with added diffuse functions. Hf to Hg instead have cc-pwCVTZ-PP and cc-pwCVQZ-PP, with core potentials. The valence is correlated, with any shells just under it, and the rest is frozen. It isn't extrapolated to a complete basis.", "thermal_terms": "An ideal gas at 1 bar, of rigid rotors with PBE0-D3(BJ)'s unscaled harmonic vibrations. The entropy of modes under about 100 cm⁻¹ is damped by Grimme's formula. Only one conformer counts, so entropies and free energies of floppy molecules are rough. All the methods share these terms, and the spin–orbit shift.", "charges_and_bond_orders": "Intrinsic charges and spin populations come from the DFT code's own form of intrinsic atomic orbitals, and bond orders are Wiberg–Mayer indices in similar orbitals.", "spin_orbit_coupling": "Only degenerate radicals' first-order lowering is counted, from their PBE0 orbitals, or for a free atom from the DFT code's built-in PBE atom."}, "check_against_measurements": "This reaction counts as unchecked, as the check had too few cases like it. On 16 measured enthalpies of reductive elimination (of H2, CH4, SiH4 or a halogen, mostly from groups 13 and 14), ωB97M-V is off by a mean of 11 kJ/mol (3.7%), and passes the marks that were set beforehand.", "check_of_the_search": "Of 139 random reactions that were searched again, with 2.5 times the effort and other random starts, 0 of 263 species and 2 of 32 saddles came out over 4 kJ/mol lower. The largest fall in a barrier was 41 kJ/mol (13%). The reaction enthalpies moved by a mean of 0.1 kJ/mol (0.04%). That leaves out 1 whose repeat hadn't ended.", "doubts": ["Some of these results are doubtful; see the notes after them."], "products_less_reactants": {"enthalpy_at_298_K_kJ_per_mol": {"ωB97M-V": 214.6, "PBE0-D3(BJ)": 217.6, "r²SCAN-D4": 256.7, "ωB97M(2)": 241.2, "CCSD(T)": 250.9}, "agreement": "The 5 values agree on its sign. They span 42 kJ/mol, or 20% of ωB97M-V's.", "its_parts_kJ_per_mol": {"ωB97M-V electronic energy": 210.4, "spin–orbit shift": -1.2, "PBE0-D3(BJ) zero-point energy": 1.8, "heating to 298 K": 3.7}, "PBE0-D3(BJ)_entropy_at_298_K_J_per_mol_K": 191, "ωB97M-V_Gibbs_energy_at_1_bar_kJ_per_mol": {"298 K": 158, "500 K": 118, "700 K": 79}, "D3(BJ)_dispersion's_part_of_PBE0's_value_kJ_per_mol": 16.0}, "barrier": {"path": "One step, in the reactant's spin, in which a hydrogen moves from the centre to the ligand, which leaves. No other mechanism was searched, and one may be faster. No saddle in the product's spin was searched, nor the crossing to it, so the real rate may be higher or lower by powers of ten.", "search": "It's the lowest found in 32 tries with the learned potential OrbMol-v2, refined in PBE0-D3(BJ). It was followed downhill to both sides in PBE0-D3(BJ) too.", "check_against_measurements": "This reaction counts as unchecked, as the check had too few cases like it. A check on 9 measured activation energies (of β-hydride elimination from alkyls of B, Al and Ga, and of the decay of SiH4, Si2H6 and GeH4) missed its marks, as only 5 gave a saddle in PBE0. With ωB97M-V added for such saddles, 9 of the same cases give one, and ωB97M-V is off by a mean of 10 kJ/mol (6.3%), and most on Si2H6, whose saddle lies under its products. Its changes between like molecules are 83% off, and too few are clear for a verdict.", "notes": ["The saddle is a singlet, and leads to products of that spin or to their complex. Reaching the triplet product needs a change of spin, and a saddle in that spin may lie lower."], "from_the_separate_reactants_to_the_saddle_without_tunnelling": {"enthalpy_at_298_K_kJ_per_mol": {"ωB97M-V": 215.3, "PBE0-D3(BJ)": 214.6, "r²SCAN-D4": 226.6, "ωB97M(2)": 227.2, "CCSD(T)": 220.7}, "agreement": "The 5 values agree on its sign. They span 13 kJ/mol, or 6% of ωB97M-V's.", "its_parts_kJ_per_mol": {"ωB97M-V electronic energy": 221.7, "spin–orbit shift": 0.0, "PBE0-D3(BJ) zero-point energy": -7.1, "heating to 298 K": 0.7}, "PBE0-D3(BJ)_entropy_at_298_K_J_per_mol_K": 17, "ωB97M-V_Gibbs_energy_at_1_bar_kJ_per_mol": {"298 K": 210, "500 K": 208, "700 K": 205}, "D3(BJ)_dispersion's_part_of_PBE0's_value_kJ_per_mol": 1.9}, "saddle_in_PBE0-D3(BJ)": {"imaginary_wavenumber_cm⁻¹": 1269, "breaking": [{"bond": "Ti–H", "length_Å": 1.84, "order": 0.44}, {"bond": "Ti–O", "length_Å": 1.97, "order": 0.6}], "forming": [{"bond": "O–H", "length_Å": 1.202, "order": 0.45}], "moving_hydrogen's_intrinsic_charge_e": 0.14, "centre's_intrinsic_charge_e": 0.99, "atoms_Å": "Ti 0.000 0.000 0.000; C -1.098 2.039 0.626; C -2.111 1.107 0.344; C -1.988 0.029 1.248; C -0.898 0.312 2.101; C -0.328 1.546 1.703; H -0.910 2.956 0.087; H -2.841 1.180 -0.448; H -2.625 -0.841 1.288; H -0.531 -0.326 2.891; H 0.515 2.039 2.162; H -0.749 -0.532 -1.594; C 2.125 -2.082 1.036; O 1.251 -1.203 0.424; H 3.134 -1.973 0.623; H 1.804 -3.118 0.882; H 2.179 -1.897 2.115; C -0.634 1.147 -2.891; O 0.016 0.328 -1.943; H -0.870 2.125 -2.466; H 0.027 1.276 -3.749; H -1.562 0.675 -3.225"}}, "rates": {"method": "Transition-state theory for this one path, with no tunnelling or recrossing. It's capped where the step or its reverse would outrun the collisions of hard spheres 5 Å across. No saddle in the product's spin was searched, nor the crossing to it, so the real rate may be higher or lower by powers of ten. It's the forward rate alone, in the high-pressure limit, so a small molecule at a reactor's pressure can be far slower, and a surface far faster. The rates aren't checked against measurements, and an error of 10 kJ/mol changes one 8-fold at 300 °C. The methods share their entropies, whose error can be tenfold too, and isn't in the spread.", "200 °C": {"log10_of_the_rate_per_s": {"ωB97M-V": -10.0, "PBE0-D3(BJ)": -9.9, "r²SCAN-D4": -11.2, "ωB97M(2)": -11.3, "CCSD(T)": -10.5}, "spread_across_methods_in_powers_of_ten": 1.4, "in_ωB97M-V": {"set_by": "the saddle", "ΔH_kJ_per_mol": 215, "log10_of_the_prefactor_of_exp(−ΔH/RT)_per_s": 13.8}}, "300 °C": {"log10_of_the_rate_per_s": {"ωB97M-V": -5.8, "PBE0-D3(BJ)": -5.7, "r²SCAN-D4": -6.8, "ωB97M(2)": -6.8, "CCSD(T)": -6.2}, "spread_across_methods_in_powers_of_ten": 1.1, "in_ωB97M-V": {"set_by": "the saddle", "ΔH_kJ_per_mol": 214, "log10_of_the_prefactor_of_exp(−ΔH/RT)_per_s": 13.8}}, "400 °C": {"log10_of_the_rate_per_s": {"ωB97M-V": -2.8, "PBE0-D3(BJ)": -2.7, "r²SCAN-D4": -3.7, "ωB97M(2)": -3.7, "CCSD(T)": -3.2}, "spread_across_methods_in_powers_of_ten": 1.0, "in_ωB97M-V": {"set_by": "the saddle", "ΔH_kJ_per_mol": 214, "log10_of_the_prefactor_of_exp(−ΔH/RT)_per_s": 13.8}}}, "species": [{"species": "TiCpH(OMe)2", "name": "(cyclopentadienyl)hydridodimethoxotitanium", "formula": "C7H12O2Ti", "spin": "singlet", "starts_relaxed": {"by the learned potential": 32, "by DFT, until clearly higher": 2}, "in_PBE0-D3(BJ)": {"bonds_to_the_centre": [{"ligand": "Cp", "count": 1, "binds": "by 5 of its 5 possible donor atoms", "distances_Å": {"Ti–C": [2.35, 2.35, 2.365, 2.365, 2.367]}, "sum_of_those_bonds'_orders": 1.13, "ligand's_intrinsic_charge_e": -0.33}, {"ligand": "H", "count": 1, "distances_Å": {"Ti–H": 1.69}, "bond_order": 0.82, "relaxed_force_constant_N_per_m": 171, "ligand's_intrinsic_charge_e": -0.27}, {"ligand": "OMe", "count": 2, "distances_Å": {"Ti–O": 1.784}, "bond_order": 1.04, "relaxed_force_constant_N_per_m": 367, "ligand's_intrinsic_charge_e": -0.33}], "angles_degrees": {"Cp–Ti–H": [103], "Cp–Ti–O": [119], "H–Ti–O": [101], "O–Ti–O": [109]}, "centre's_charge_e": {"intrinsic": 1.25, "Bader": 2.03}, "dipole_moment_D": 2.06, "highest_filled_level_eV": -7.2, "orbital_gap_eV": 6.29, "zero_point_energy_kJ_per_mol": 460.7, "entropy_at_298_K_J_per_mol_K": 454, "strongest_harmonic_infrared_bands_[cm⁻¹,km/mol]": [[834, 183], [1204, 708], [1228, 161], [1734, 228], [2998, 201]], "atoms_Å": "Ti 0.000 0.000 0.000; C -0.507 2.103 0.919; C -1.735 1.459 0.676; C -1.803 0.316 1.501; C -0.618 0.267 2.267; C 0.184 1.365 1.904; H -0.142 2.987 0.418; H -2.473 1.755 -0.054; H -2.616 -0.389 1.544; H -0.352 -0.509 2.969; H 1.169 1.587 2.287; H -1.079 -1.283 -0.206; C 2.472 -1.361 1.241; O 1.511 -0.871 0.372; H 3.469 -1.025 0.937; H 2.463 -2.455 1.235; H 2.293 -1.024 2.270; C -0.252 1.555 -2.651; O 0.090 0.651 -1.658; H -0.878 2.365 -2.258; H 0.648 1.997 -3.091; H -0.808 1.049 -3.446"}}, {"species": "TiCp(OMe)", "name": "(cyclopentadienyl)(methoxo)titanium", "formula": "C6H8OTi", "spin": "triplet", "⟨S²⟩_in_ωB97M-V": 2.004, "spins_tried": ["singlet", "triplet"], "electronic_energies_of_other_low_spins_over_this_one_kJ_per_mol": {"broken-symmetry singlet (a mixture of spins, with ⟨S²⟩ = 0.98 in ωB97M-V)": {"ωB97M-V": 28.0, "PBE0-D3(BJ)": 31.1, "r²SCAN-D4": 33.5, "ωB97M(2)": 31.3}}, "starts_relaxed": {"by the learned potential": 66, "by DFT, until clearly higher": 3}, "in_PBE0-D3(BJ)": {"bonds_to_the_centre": [{"ligand": "Cp", "count": 1, "binds": "by 5 of its 5 possible donor atoms", "distances_Å": {"Ti–C": [2.33, 2.357, 2.357, 2.401, 2.401]}, "sum_of_those_bonds'_orders": 1.03, "ligand's_intrinsic_charge_e": -0.52}, {"ligand": "OMe", "count": 1, "distances_Å": {"Ti–O": 1.808}, "bond_order": 0.93, "relaxed_force_constant_N_per_m": 367, "ligand's_intrinsic_charge_e": -0.44}], "angles_degrees": {"Cp–Ti–O": [178]}, "centre's_charge_e": {"intrinsic": 0.96, "Bader": 1.37}, "centre's_intrinsic_spin_population": 2.02, "dipole_moment_D": 0.05, "highest_filled_level_eV": -4.48, "orbital_gap_eV": 3.09, "zero_point_energy_kJ_per_mol": 327.4, "entropy_at_298_K_J_per_mol_K": 406, "strongest_harmonic_infrared_bands_[cm⁻¹,km/mol]": [[558, 92], [802, 82], [1221, 459], [2996, 139], [3060, 84]], "atoms_Å": "Ti 0.000 0.000 0.000; C -0.171 1.755 -1.629; C 0.919 2.071 -0.795; C 1.888 1.056 -0.935; C 1.396 0.107 -1.863; C 0.118 0.543 -2.290; H -1.076 2.335 -1.734; H 0.991 2.933 -0.148; H 2.844 1.018 -0.433; H 1.915 -0.775 -2.207; H -0.517 0.045 -3.008; C -1.246 -1.838 2.293; O -0.713 -1.026 1.307; H -2.219 -2.238 1.987; H -0.583 -2.685 2.505; H -1.388 -1.278 3.225"}}, {"species": "MeOH", "name": "methanol", "formula": "CH4O", "smiles": "CO", "spin": "singlet"}], "notes_on_the_results": {"doubts": ["ωB97M-V's reaction energy is 36 kJ/mol below CCSD(T)'s 247 (both electronic), so the main value is unsure.", "In ωB97M-V, the saddle is a mixture of spins (⟨S²⟩ is 0.14, against 0.00 for a pure singlet), and its energy isn't corrected for that."]}, "run_times": ["search over shapes, conformers and spins, with the learned potential OrbMol-v2, 3 runs (6 to 22 atoms): 13 to 140 s each on 4 vCPUs (AMD EPYC).", "PBE0-D3(BJ) relaxations and vibrations, in the DFT code, 2 runs (16 to 22 atoms): 382 to 688 s each on 8 vCPUs (AMD EPYC).", "single points in four functionals, with PBE0's charges and bond orders, in the DFT code, 4 runs (16 to 22 atoms): 131 to 532 s each on 8 vCPUs (AMD EPYC).", "PBE0-D3(BJ) relaxations and vibrations, in the DFT code (6 atoms): 16 s on 4 vCPUs (AMD EPYC).", "single points in four functionals, with PBE0's charges and bond orders, in the DFT code (6 atoms): 20 s on 4 vCPUs (AMD EPYC).", "CCSD(T) in a triple-zeta basis, and MP2 in a quadruple-zeta one, in the DFT code (22 atoms): 26 s on one H200.", "CCSD(T) in a triple-zeta basis, and MP2 in a quadruple-zeta one, in the DFT code, in which at least one calculation stopped for want of memory (16 atoms): 404 s on 16 vCPUs (AMD EPYC).", "CCSD(T) in a triple-zeta basis, and MP2 in a quadruple-zeta one, in the DFT code (16 atoms): 1,197 s on 32 vCPUs (AMD EPYC).", "CCSD(T) in a triple-zeta basis, and MP2 in a quadruple-zeta one, in the DFT code (6 atoms): 5 s on 4 vCPUs (AMD EPYC).", "search for the saddle point, with the learned potential OrbMol-v2 (22 atoms): 513 s on 4 vCPUs (AMD EPYC).", "PBE0-D3(BJ) saddle search and vibrations, in the DFT code (22 atoms): 1,065 s on 8 vCPUs (AMD EPYC).", "CCSD(T) in a triple-zeta basis, and MP2 in a quadruple-zeta one, in the DFT code (22 atoms): 34 s on one H100."]}